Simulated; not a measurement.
{"material": "amorphous SiO₂/largely crystalline HfO₂ with an oxide layer of 75% La and 25% Tc", "family": "dipole layers between amorphous silica and largely crystalline hafnia", "design": {"dopant": "La", "codopant": "Tc", "share": 25}, "added_cations_1e14_per_cm2": {"La": 5.44, "Tc": 1.81}, "method": "Learned potentials made this structure. NEP89 quenched the two films, and PET-MAD relaxed them, and then, with every mass set to 25 u, melted the middle of the stack at 5000 K, held it at 3200 K for 4.5 ps, cooled it to 1400 K in 9 ps and then to 100 K, and relaxed it. r²SCAN at 500 eV (PAW, Γ point, dipole correction) then relaxed it for up to 12 steps, towards 0.12 eV/Å. Atoms tagged 0 stayed where the potentials put them, and those tagged 2 moved as one body. The undoped stacks' and crystalline oxides' values were calculated beforehand in the DFT code, with the same PAW files. A threshold shift is the vacuum step of a blank, which is the same stack with a layer of HfO₂, less this stack's. In trials with Tc alone, no chain of bonds joined the silica to the hafnia in 8 of 11 cells. The shift of such a cell is that of two separate faces with the oxide between them, and not of a bonded gate stack.", "check_against_measurements": "This method missed its check: for six elements, differences between mean shifts were 0.32 V off, where 0.25 was allowed and predicting no change gives 0.44. That supports a large change's direction, and not its size. The other quantities are unchecked. No measured shift was compared for Tc.", "limits": "There is no silicon channel, gate metal or fixed charge, and the layer was put at the interface by hand. The potentials have no explicit long-range electrostatics. PET-MAD's energies favour large dipoles more than r²SCAN's do, so it probably exaggerates differences between layers. The slab's free faces can set its gap. The melt's height is fixed by an assumed volume for each oxide, which the added thickness mostly repeats.", "note": "This is one small glass. Its step scatters from glass to glass by 0.6 to 1.2 V, depending on the layer, so only the mean of many is a prediction. A state's shares are as the DFT code divides it among the atoms, and another division would give other shares.", "zero_of_the_shifts": "The blank only adds HfO₂ to HfO₂, which should shift nothing, yet its vacuum step lies 0.26 ± 0.05 V from that of the stack with no layer, for an unknown cause. So the zero of these shifts is unsure by about that much, and those from the blank were mostly more negative than the measured ones.", "threshold_shift_of_all_cells_V": {"mean": -0.511, "standard_error": 0.071, "cells": 113, "mean_from_the_stack_with_no_layer": -0.247}, "r2SCAN": {"vacuum_step_hafnia_less_silica_eV": -0.503, "slab_gap_eV": 1.186, "highest_filled_state_shares": {"Si": 0.0, "O": 0.95, "Hf": 0.04, "La": 0.01, "Tc": 0.0}, "lowest_empty_state_shares": {"Si": 0.0, "O": 0.47, "Hf": 0.01, "La": 0.02, "Tc": 0.5}, "threshold_shift_V": -1.589, "largest_force_left_eV_per_angstrom": 0.245, "dopants": {"La": {"effective_coordination_number": 5.59, "oxygen_bond_angstrom": 2.436, "share_of_its_oxygens_on_Si": 0.48, "share_of_its_oxygens_on_Hf": 0.41}, "Tc": {"effective_coordination_number": 4.19, "oxygen_bond_angstrom": 1.74, "share_of_its_oxygens_on_Si": 0.0, "share_of_its_oxygens_on_Hf": 0.44}}, "Si_O_Si_bridges": 44, "oxygens_on_one_Si": 8, "O_O_bonds": 0}, "structure_from_the_learned_potentials": {"cell_angstrom": [10.5, 10.5, 30.0], "elements": "Si O Si Si Si O O O O Si O O Si O O O O O Si O O Si O O Si Si O Si O Si O O O O Si O O Si O Si O O O Si Si O Si Si Si O Si O O O Si O O O O O O O O Si O O O O O Si O O O Hf Hf Hf Hf Hf Hf O Hf O Hf O O O O O Hf Hf O O O O Hf O O O Hf O O O O O Hf O O O O Hf Hf Hf Hf O O O O O O O O Hf O Hf O O O Hf O O O O Hf O O O O Hf O Hf O O Hf O O La La O La O O O Tc La O La O O La O O O O O O O Tc O", "tags": "111101100011101111100011001001100010010001111001001111000110010000110111121221211111212122211222211112121211212212112211112112211122112222221222111111111111111111111111", "positions_angstrom": [[9.629, 8.138, 11.813], [9.384, 9.762, 11.922], [6.833, 7.543, 12.023], [2.176, 7.069, 9.437], [8.864, 7.868, 6.379], [10.474, 1.539, 12.226], [1.267, 5.781, 9.834], [5.533, 2.681, 6.716], [7.373, 4.471, 6.076], [2.384, 2.802, 8.932], [4.783, 7.518, 15.215], [9.486, 4.278, 10.302], [5.228, 4.814, 11.817], [10.433, 10.126, 8.607], [4.115, 9.832, 10.481], [8.96, 1.137, 9.907], [9.524, 7.746, 10.211], [3.254, 1.697, 9.788], [8.093, 7.447, 9.461], [9.747, 3.645, 5.428], [7.304, 3.575, 8.521], [9.928, 2.061, 5.808], [3.819, 4.702, 12.585], [2.191, 10.224, 12.309], [4.35, 5.27, 8.836], [6.373, 3.944, 7.227], [2.242, 8.043, 10.7], [0.784, 9.171, 7.595], [3.167, 4.187, 8.717], [4.505, 1.037, 14.45], [0.973, 4.526, 12.162], [6.188, 0.344, 5.698], [8.029, 0.079, 7.543], [1.421, 7.861, 8.281], [0.566, 4.536, 10.614], [2.064, 2.247, 7.469], [4.922, 0.519, 8.05], [6.322, 1.906, 11.957], [10.311, 8.581, 6.458], [8.949, 4.845, 6.209], [3.718, 6.763, 8.916], [3.127, 1.783, 14.141], [0.401, 7.778, 12.724], [8.496, 4.569, 9.062], [4.568, 0.672, 9.662], [1.906, 10.106, 6.912], [2.13, 1.106, 6.335], [9.211, 0.865, 11.521], [5.07, 1.144, 6.55], [5.334, 5.141, 7.568], [4.793, 8.452, 13.91], [6.704, 5.438, 19.298], [6.142, 8.622, 13.018], [7.702, 5.89, 9.5], [7.746, 10.481, 5.937], [3.649, 1.097, 5.752], [9.071, 6.394, 5.704], [5.085, 4.9, 10.202], [5.752, 1.378, 10.502], [9.815, 1.931, 7.437], [0.899, 1.515, 5.337], [5.454, 1.279, 13.153], [9.45, 4.824, 7.766], [9.256, 0.728, 8.376], [8.181, 7.773, 7.864], [7.981, 8.925, 5.498], [6.198, 3.517, 12.046], [7.83, 1.408, 12.165], [8.751, 1.072, 5.22], [3.067, 9.123, 11.555], [6.938, 8.086, 10.45], [1.184, 3.13, 9.945], [2.565, 7.822, 18.061], [7.054, 9.279, 24.351], [0.986, 7.153, 17.047], [8.804, 6.695, 23.252], [5.302, 1.443, 23.249], [3.605, 0.705, 20.257], [5.302, 6.692, 23.253], [10.298, 1.122, 16.553], [7.263, 4.251, 20.732], [7.75, 7.667, 18.22], [9.018, 9.221, 18.523], [4.399, 4.327, 17.221], [1.801, 0.074, 24.72], [5.378, 3.924, 21.307], [0.057, 5.286, 22.772], [3.428, 5.421, 19.388], [0.054, 9.282, 24.352], [1.802, 6.693, 23.256], [0.05, 0.036, 22.767], [1.694, 1.213, 21.139], [5.184, 7.055, 21.122], [3.551, 0.031, 22.765], [0.054, 4.029, 24.353], [7.054, 2.556, 22.961], [1.801, 2.88, 24.777], [8.602, 6.406, 21.067], [6.966, 7.398, 20.074], [9.162, 3.868, 14.432], [10.375, 8.054, 19.834], [8.804, 8.13, 24.779], [7.758, 0.284, 18.44], [5.302, 0.072, 24.722], [7.238, 0.645, 20.366], [0.054, 7.812, 22.961], [1.401, 3.968, 20.828], [1.64, 7.831, 15.184], [8.801, 0.072, 24.726], [0.705, 9.541, 20.849], [8.804, 1.444, 23.251], [3.554, 9.279, 24.35], [3.509, 4.136, 20.909], [1.803, 8.133, 24.78], [7.038, 2.592, 19.646], [5.346, 1.032, 21.176], [7.055, 0.029, 22.766], [3.552, 7.805, 22.964], [9.768, 5.885, 16.254], [2.27, 0.448, 18.391], [7.834, 9.168, 20.433], [0.126, 2.407, 20.307], [0.053, 2.564, 22.958], [3.492, 7.412, 19.945], [0.812, 5.644, 18.565], [7.054, 7.806, 22.962], [8.8, 5.322, 24.723], [2.396, 4.336, 17.814], [8.88, 1.486, 21.188], [3.582, 2.646, 19.513], [5.303, 2.88, 24.776], [3.549, 5.279, 22.77], [0.095, 5.751, 20.466], [2.295, 2.66, 16.443], [7.051, 5.28, 22.768], [3.552, 2.556, 22.962], [5.301, 5.321, 24.726], [3.552, 4.028, 24.353], [8.805, 2.88, 24.779], [1.8, 1.445, 23.248], [1.823, 6.718, 21.155], [5.303, 8.131, 24.776], [7.053, 4.028, 24.351], [1.803, 5.323, 24.732], [7.306, 5.911, 14.995], [2.122, 2.254, 12.256], [4.002, 9.467, 17.051], [8.366, 7.377, 12.51], [2.147, 6.04, 13.774], [2.685, 9.283, 20.432], [9.379, 4.024, 20.354], [5.11, 1.225, 15.922], [1.39, 1.311, 17.108], [5.625, 2.411, 17.835], [10.364, 0.182, 19.543], [5.797, 6.158, 17.152], [0.902, 2.741, 18.447], [10.208, 8.708, 16.96], [0.72, 9.636, 14.248], [5.113, 7.813, 18.688], [3.664, 8.078, 12.739], [7.665, 4.001, 16.85], [4.848, 0.276, 18.737], [2.09, 0.069, 15.95], [4.296, 9.889, 14.465], [6.04, 6.163, 12.218], [8.523, 4.876, 15.618], [1.991, 5.434, 16.202]]}, "structure_after_r2SCAN": {"cell_angstrom": [10.5, 10.5, 30.0], "elements": "Si O Si Si Si O O O O Si O O Si O O O O O Si O O Si O O Si Si O Si O Si O O O O Si O O Si O Si O O O Si Si O Si Si Si O Si O O O Si O O O O O O O O Si O O O O O Si O O O Hf Hf Hf Hf Hf Hf O Hf O Hf O O O O O Hf Hf O O O O Hf O O O Hf O O O O O Hf O O O O Hf Hf Hf Hf O O O O O O O O Hf O Hf O O O Hf O O O O Hf O O O O Hf O Hf O O Hf O O La La O La O O O Tc La O La O O La O O O O O O O Tc O", "tags": "111101100011101111100011001001100010010001111001001111000110010000110111121221211111212122211222211112121211212212112211112112211122112222221222111111111111111111111111", "positions_angstrom": [[9.542, 8.234, 11.724], [9.182, 9.845, 11.854], [6.781, 7.588, 11.975], [2.188, 7.102, 9.441], [8.864, 7.868, 6.379], [10.471, 1.477, 12.334], [1.281, 5.823, 9.884], [5.533, 2.681, 6.716], [7.373, 4.471, 6.076], [2.384, 2.802, 8.932], [4.608, 7.715, 15.051], [9.483, 4.287, 10.289], [5.136, 4.901, 11.792], [10.433, 10.126, 8.607], [4.201, 9.903, 10.444], [9.019, 1.206, 9.882], [9.478, 7.817, 10.145], [3.28, 1.737, 9.793], [8.048, 7.453, 9.438], [9.747, 3.645, 5.428], [7.304, 3.575, 8.521], [9.928, 2.061, 5.808], [3.678, 4.912, 12.442], [2.207, 10.41, 12.167], [4.35, 5.27, 8.836], [6.373, 3.944, 7.227], [2.221, 8.176, 10.62], [0.784, 9.171, 7.595], [3.167, 4.187, 8.717], [4.758, 1.144, 14.163], [0.896, 4.548, 12.17], [6.188, 0.344, 5.698], [8.029, 0.079, 7.543], [1.421, 7.861, 8.281], [0.554, 4.561, 10.614], [2.064, 2.247, 7.469], [4.922, 0.519, 8.05], [6.372, 2.024, 11.796], [10.311, 8.581, 6.458], [8.949, 4.845, 6.209], [3.718, 6.763, 8.916], [3.619, 2.206, 13.907], [0.332, 7.934, 12.604], [8.492, 4.573, 9.056], [4.608, 0.746, 9.638], [1.906, 10.106, 6.912], [2.13, 1.106, 6.335], [9.213, 0.968, 11.497], [5.07, 1.144, 6.55], [5.334, 5.141, 7.568], [4.734, 8.62, 13.749], [6.702, 5.953, 18.907], [6.136, 8.71, 12.946], [7.698, 5.891, 9.5], [7.746, 10.481, 5.937], [3.649, 1.097, 5.752], [9.071, 6.394, 5.704], [5.131, 4.913, 10.171], [5.842, 1.534, 10.322], [9.815, 1.931, 7.437], [0.899, 1.515, 5.337], [5.677, 1.046, 12.852], [9.45, 4.824, 7.766], [9.256, 0.728, 8.376], [8.181, 7.773, 7.864], [7.981, 8.925, 5.498], [5.998, 3.556, 12.124], [7.927, 1.764, 12.032], [8.751, 1.072, 5.22], [3.051, 9.274, 11.455], [6.873, 8.095, 10.392], [1.193, 3.155, 9.957], [2.477, 8.287, 17.73], [7.034, 9.815, 23.865], [0.923, 7.576, 16.748], [8.784, 7.231, 22.766], [5.281, 1.979, 22.763], [3.575, 1.23, 19.815], [5.282, 7.228, 22.767], [10.129, 1.468, 16.17], [7.234, 4.729, 20.307], [7.74, 8.2, 17.782], [8.961, 9.762, 18.015], [4.299, 4.487, 16.795], [1.78, 0.61, 24.234], [5.352, 4.393, 20.882], [0.037, 5.822, 22.287], [3.462, 5.922, 18.885], [0.033, 9.818, 23.866], [1.782, 7.229, 22.77], [0.029, 0.572, 22.282], [1.637, 1.701, 20.654], [5.172, 7.564, 20.668], [3.53, 0.567, 22.279], [0.033, 4.565, 23.868], [7.034, 3.092, 22.476], [1.78, 3.416, 24.291], [8.615, 6.961, 20.601], [6.96, 7.923, 19.596], [8.597, 4.552, 13.778], [10.393, 8.564, 19.239], [8.784, 8.666, 24.293], [7.672, 0.812, 17.985], [5.282, 0.608, 24.236], [7.211, 1.137, 19.955], [0.034, 8.348, 22.476], [1.391, 4.458, 20.319], [1.666, 8.264, 14.96], [8.78, 0.608, 24.24], [0.652, 10.044, 20.348], [8.784, 1.98, 22.765], [3.533, 9.815, 23.864], [3.504, 4.659, 20.457], [1.782, 8.669, 24.294], [7.01, 3.079, 19.219], [5.319, 1.544, 20.711], [7.034, 0.565, 22.28], [3.532, 8.341, 22.478], [9.87, 6.245, 15.589], [2.218, 1.01, 17.774], [7.879, 9.688, 19.963], [0.091, 2.893, 19.831], [0.032, 3.1, 22.473], [3.457, 7.923, 19.558], [0.725, 6.032, 18.148], [7.033, 8.342, 22.476], [8.779, 5.858, 24.237], [2.341, 4.683, 17.481], [8.866, 1.981, 20.715], [3.498, 3.147, 19.1], [5.282, 3.416, 24.29], [3.529, 5.815, 22.284], [0.041, 6.224, 20.03], [1.889, 3.252, 15.76], [7.03, 5.816, 22.282], [3.532, 3.092, 22.476], [5.28, 5.857, 24.24], [3.531, 4.564, 23.867], [8.784, 3.416, 24.293], [1.78, 1.981, 22.762], [1.797, 7.218, 20.672], [5.283, 8.667, 24.29], [7.033, 4.564, 23.865], [1.782, 5.859, 24.246], [7.189, 6.696, 14.885], [2.123, 2.364, 12.319], [3.909, 9.839, 16.705], [8.324, 7.417, 12.43], [2.056, 6.329, 13.603], [2.634, 9.814, 19.936], [9.341, 4.509, 19.928], [5.448, 1.244, 15.592], [1.271, 1.797, 16.502], [5.774, 2.703, 17.323], [10.324, 0.686, 19.051], [5.531, 6.426, 16.87], [0.84, 3.173, 17.959], [10.108, 9.136, 16.407], [0.35, 9.848, 14.126], [5.068, 8.307, 18.264], [3.66, 8.202, 12.581], [7.625, 4.533, 16.404], [4.773, 0.736, 18.313], [1.966, 0.681, 15.286], [4.23, 10.078, 14.24], [5.997, 6.212, 12.216], [8.368, 5.486, 15.149], [2.05, 5.916, 15.951]]}, "run_times": ["melt and quench of 2 cells with the learned potential PET-MAD, 64 runs (168 atoms): 2,134 to 11,784 s each on 4 vCPUs (AMD EPYC, Intel Xeon).", "r²SCAN relaxation, 128 runs (168 atoms): 155 to 1,141 s each on 16 vCPUs (AMD EPYC, Intel Xeon).", "HSE06 single point, 4 runs (168 atoms): 984 to 2,833 s each on 16 vCPUs (AMD EPYC, Intel Xeon)."]}